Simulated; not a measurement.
{"formula": "LaSe2", "space_group": "P4/nmm", "property": "surface energy and work function", "of": {"face": "(1 0 0)", "termination": "half a plane of LaSe2, with LaSe2 at 2.11 Å beneath it as cut"}, "method": {"name": "r²SCAN+rVV10 on a slab", "program": "dft", "known_error": "In our r²SCAN tests, work functions were 0.2 eV too low on average and up to 0.7 (37 faces of 16 crystals), and five elements' mean surface energies within 21% of measurement; compounds' are untested."}, "notes": ["The surface stress is rough: in our test on one face of a metal, it went from 0.8 to 1.9 N/m with the mesh and the thickness.", "The cut leaves half of one plane on each side, and a face that ends in a whole plane can have very different values.", "The cut breaks 19.2 La–Se (3.08 to 3.18 Å) and 5.5 Se–Se (2.98 Å) bonds per nm², for the two new faces together.", "The slab is bare and stoichiometric. A learned potential (PET-OMat) chose its cut and starting positions, from which r²SCAN+rVV10 relaxed it, with its middle held. A reconstruction may have been missed, and no other thickness was tried.", "The remaining notes are on the crystal's structure and ground state.", "A real form can lie above another if it is made at high pressure or temperature. DFT can also misrank two forms, as r²SCAN puts rutile above anatase, and hcp Co above bcc."], "caution": "Some of these results are doubtful; see the notes after them.", "values": {"surface_energy_J_per_m2": null, "work_function_eV": null, "tensile_surface_stress_averaged_over_directions_N_per_m": 0.5, "outer_atoms_move_out_from_slab_middle_A": {"La": -0.28, "Se": {"least": 0.0, "greatest": 0.14}}}, "structure": {"origin_choice": 2, "cell": {"a": 4.213, "c": 8.636}, "sites": [["La", "2c", 0.25, 0.25, 0.2754], ["Se", "2a", 0.75, 0.25, 0], ["Se", "2c", 0.25, 0.25, 0.6345]], "relaxed_in": "r²SCAN+rVV10", "starting_structure": "a calculated one from the Materials Project", "slab": {"atoms": 48, "thickness_A": 16.9, "surface_cell": {"a": 8.43, "b": 9.61, "gamma": 64.0}}}, "ground_state": {"method": "r²SCAN+rVV10", "program": "dft", "energy_above_hull_meV_per_atom": 35, "magnetic_order": "none"}, "notes_on_the_results": {"notes": ["Relaxed in a learned potential, the crystal would itself distort in this face's cell. That may have lowered the surface energy by up to 0.09 J/m², so it isn't given as a value. The slab's free planes may have distorted too, so its other values are less sure.", "The crystal has next to no gap, but the slab has one of 0.60 eV, and its Fermi level is taken at the middle of that. So its levels are unreliable, and aren't given as values.", "Another cut of this face gives 0.98 J/m².", "The remaining notes are on the crystal's structure and ground state.", "The crystal lies 35 meV per atom above another structure of this formula, one from the Materials Project in space group P2_1/c."]}, "run_times": {"this_property": ["The learned potential PET-OMat, first guess at the structure, which DFT may not use (6 atoms): 6 s on 4 vCPUs (AMD EPYC).", "The learned potential PET-OMat, screening and relaxations of candidate slabs, 3 runs (at most 112 atoms): from 45 s (1 face) to 2.8 min (12 faces) on 16 vCPUs (AMD EPYC), summing to 4.5 min.", "r²SCAN+rVV10 relaxation in a fixed cell, 4 runs (cell with vacuum): from 9 s (12 atoms, 81 k-points, 4 steps) to 2.2 min (48 atoms, 20 k-points, 6 steps) on 16 vCPUs (AMD EPYC), summing to 3.9 min.", "r²SCAN+rVV10 single point, 7 runs: from 10 s (12 atoms, 169 k-points, cell with vacuum) to 2.4 min (30 atoms, 60 k-points, cell with vacuum) on 16 vCPUs (AMD EPYC), summing to 6.5 min.", "r²SCAN+rVV10 single point (6 atoms, 1,352 k-points): 22 s on 4 vCPUs (AMD EPYC).", "r²SCAN+rVV10 single point with band energies, 2 runs (cell with vacuum): 59 s (24 atoms, 91 k-points, bands at 26 k-points) and 3.1 min (48 atoms, 42 k-points, bands at 17 k-points) on 16 vCPUs (AMD EPYC).", "Together these used 5.1 vCPU-hours.", "These runs were for 4 cuts of its faces together."]}}